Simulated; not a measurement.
{"formula": "YGe0.5Co0.5", "space_group": "Cmcm", "property": "random alloy", "of": {"alloy": "YGe1-xCox", "x": 0.5}, "method": {"name": "r²SCAN on a special quasirandom cell of 64 atoms, at 0 K and without the entropy of mixing", "program": "The DFT code, and icet 4.0 for the arrangement", "known_error": "We have no test on such alloys, and in our tests on eight alloys of two metals, the mixing energy missed the measured or fitted one by 17 meV per atom on average, and by 48 in Cu–Au."}, "notes": ["Those differ slightly, which adds to the error of any difference between the runs, and can by itself fail a check.", "The cell's spins were started in the antiferromagnetic order that was found for YCo. No other start was tried, so a lower state may exist, and a real alloy's spins may be disordered. The mixing energy is taken from each end member's own lowest state, which for YGe has no moments.", "In our tests on metals, r²SCAN made strong magnets' moments 14% too large on average, and gave moments to many that have no magnetic order, which can also shift a mixing energy.", "The distances are means over each shared site's 2 nearest atoms.", "The formation energy is relative to hcp Y (ferromagnetic in r²SCAN, unlike the real metal; the moments lower it by about 40 meV per atom), ferromagnetic fcc Co (lower in r²SCAN than its usual form) and diamond Ge.", "Our list of phases has no other structure of this formula, so none was compared.", "r²SCAN puts the magnetic metals Cr, Fe and Co too low in energy beside many of their compounds, so one that has been made can seem unstable, most of all where that element is among its competing phases. In our tests, the formation energies of CoSb, Co₂P, Zr₂Co, HfCo₂, FeGe, FeSi and Cr₃Si lay about 0.1 to 0.2 eV per atom above measured ones, but those of Pt's alloys with Cr or Fe (CrPt₃, FePt, FePt₃ and Fe₃Pt) lay about as far below."], "structure": {"cell": {"a": 4.132, "b": 10.627, "c": 4.023}, "sites": [["Y", "4c", 0, 0.1398, 0.25], [{"Ge": 0.5, "Co": 0.5}, "4c", 0, 0.4325, 0.25]], "relaxed_in": "r²SCAN", "starting_structure": "one between the relaxed YGe and YCo, both begun in the structure of YGe, which is a calculated one from the Materials Project"}, "values": {"mixing_energy_meV_per_atom": 30.4, "interaction_parameter_eV_per_shared_site": 0.243, "formation_energy_eV_per_atom": -0.508, "net_spin_moment_μB_per_atom": 0.0, "mean_sizes_of_spin_moments_in_atomic_spheres_μB": {"Y": 0.06, "Co": 1.51}, "density_g_per_cm3": 5.82, "volume_Å3_per_atom": 22.08, "volume_above_vegards_law_percent": 1.3, "mean_nearest_neighbour_distances_Å": {"Ge–Ge": 2.59, "Ge–Co": 2.53, "Co–Co": 2.25}}, "ground_state": {"method": "r²SCAN", "program": "dft", "energy_above_hull_meV_per_atom": 155}, "notes_on_the_results": {"notes": ["Among measured and predicted phases the hull is of Y5Ge3 (P6_3/mcm), Y3Co8 (Im-3m) and Y4Ge3 (I-43d), and lies 125 meV per atom below the end members in this structure, from which the mixing energy is taken.", "The mixing energy takes the end members on the cell's own k-points, and would be 30.3 meV per atom with them on their usual meshes. In our tests on small cells of metals, the k-points left errors of up to 4 meV per atom in the mixing energy.", "The structure is the supercell's average, in YGe's symmetry, and the atoms lie up to 0.21 Å from its sites. A learned potential took the relaxation's first steps, and DFT finished it."]}, "run_times": {"this_property": ["r²SCAN single point, 20 runs: from 5 s (4 atoms, 120 k-points, spin-polarised) to 18 s (4 atoms, 480 k-points, spin-polarised, light settings) on 4 vCPUs, summing to 3.5 min.", "r²SCAN single point, 10 runs (8 atoms, spin-polarised): from 5 s (256 k-points, light settings) to 14 s (560 k-points) on 16 vCPUs, summing to 90 s.", "r²SCAN single point (64 atoms, 72 k-points, spin-polarised): 20 min on 32 vCPUs (Intel Xeon).", "r²SCAN relaxation, 3 runs (4 atoms): from 9 s (200 k-points, spin-polarised, 2 steps) to 16 s (160 k-points, spin-polarised, 11 steps) on 4 vCPUs (AMD EPYC), summing to 35 s.", "r²SCAN relaxation, 4 runs: from 11 s (4 atoms, 480 k-points, spin-polarised, 7 steps) to 38 s (4 atoms, 2,560 k-points, spin-polarised, 6 steps) on 16 vCPUs (AMD EPYC), summing to 75 s.", "r²SCAN single point with band energies (4 atoms, 480 k-points, bands at 401 k-points): 10 s on 4 vCPUs (AMD EPYC).", "r²SCAN single point with band energies, 3 runs (8 atoms, 560 k-points, spin-polarised): from 16 s (bands at 34 k-points) to 40 s (bands at 381 k-points) on 16 vCPUs (AMD EPYC), summing to 76 s.", "The learned potential PET-OMat, first guess at the structure, which DFT may not use (4 atoms): 10 s on 4 vCPUs (AMD EPYC).", "r²SCAN single point (4 atoms, 400 k-points, spin-polarised, light settings): 74 s on 4 vCPUs (Intel Xeon).", "The learned potential PET-OMat, relaxations of the shaken end members, with the choice of their supercell (64 atoms): 16 s on 4 vCPUs (AMD EPYC).", "icet and the learned potential PET-OMat, search for a special quasirandom structure, and its relaxation to start DFT from (64 atoms): 27 s on 4 vCPUs (AMD EPYC).", "r²SCAN relaxation, unconverged (64 atoms, 36 k-points, spin-polarised, 6 steps): 3.3 h on 16 vCPUs (AMD EPYC).", "r²SCAN relaxation (64 atoms, 36 k-points, spin-polarised, 4 steps): 95 min on 16 vCPUs (AMD EPYC).", "Together these used 90 vCPU-hours.", "Its runs, timed or not, include those on its pure end members."]}}